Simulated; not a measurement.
{"formula": "TaNb5", "space_group": "Cmmm", "property": "optical response and colour of a metal", "method": {"name": "r²SCAN", "program": "dft", "known_error": "In our tests on 21 metals, its reflectance near 633 nm missed the measured one by 4 percentage points in the median, but by 19 to 28 in copper, TiN and AuAl₂, and in an earlier test by 38 in VN."}, "notes": ["The spectrum is that of independent particles, without local fields or spin–orbit coupling. The free electrons' damping isn't calculated, but taken as 0.1 eV. The transitions between bands are smeared by 0.1 eV, and their lifetimes, which would smooth peaks and dips, are left out.", "A reflectance is a flat surface's at normal incidence, and the colour is that of its mirror reflection in daylight. They and ε are means over polarisations. The film is free-standing and has that mean ε, and the sunlight is AM1.5G. The sphere is far smaller than the wavelength, and a value for a range is a mean over photon energy. The dip is the lowest clear local minimum from 390 to 750 nm, and its place is only rough.", "The lowest plasmon is taken as the first energy at which ε₁ rises through zero with an ε₂ under 2, or under 5 if that zero is sharp. The strongest peak of energy loss can lie far higher. Over 8 eV ε₁ often grazes zero, so the plasmon can be many eV wide, and another zero could have counted. Its energy hasn't been tested against measurement."], "structure": {"cell": {"a": 4.693, "b": 9.914, "c": 4.649}, "sites": [["Ta", "2a", 0, 0, 0], ["Nb", "2c", 0.5, 0, 0.5], ["Nb", "4i", 0, 0.3318, 0], ["Nb", "4j", 0, 0.1667, 0.5]], "relaxed_in": "r²SCAN", "starting_structure": "a calculated one from the Alexandria database"}, "values": {"unscreened_plasma_energy_of_free_electrons_eV": 8.25, "least_unscreened_plasma_energy_over_polarisations_eV": 7.83, "polarisation_of_plasmon_and_onset": "none, as they are those of the mean ε", "lowest_plasmon_eV": 10.37, "interband_onset_eV": null, "reflectance_percent": {"450 nm": 55, "550 nm": 51, "633 nm": 51, "650 nm": 53}, "permittivity_at_633_nm": {"ε1": -1.6, "ε2": 15}, "dip_in_reflectance": {"wavelength_nm": 600, "reflectance_percent": 50}, "interband_ε2": {"0.5 eV": 17, "0.75 eV": 7.3, "1 eV": 7.7, "1.25 eV": 10, "1.5 eV": 12, "2 eV": 15, "3 eV": 19, "5 eV": 24}, "plasmonic_quality_−ε1/ε2_at_633_nm": 0.11, "colour_CIELAB": {"L*": 77, "a*": 2, "b*": -4, "C*": 4}, "sunlight_absorbed_by_an_opaque_piece_percent": 31, "daylight_through_a_10_nm_film_percent": 25, "width_of_hyperbolic_range_eV": 0.0, "absorption_of_a_small_sphere_in_water_um2_per_um3": {"400 to 700 nm": 13, "700 to 1350 nm": 4.6}, "mean_interband_ε2_from_800_to_2500_nm": 9.7}, "ground_state": {"method": "r²SCAN", "program": "dft", "energy_above_hull_meV_per_atom": 3, "magnetic_order": "none"}, "notes_on_the_results": {"notes": ["The free electrons' plasma energy is 8.25 eV (8.4 along a, 7.8 along b and 8.5 along c). The mean ε₁ first rises through zero at 2.05 eV, but with an ε₂ of 16 that is too damped to count as a plasmon. The lowest zero that is sharp, or has little loss, is the plasmon at 10.37 eV.", "Up to 8 eV, the mean ε₂ of the transitions between bands has local peaks of 22 at 2.8 eV and 26 at 4.8 eV. It is already over 1 at 0.3 eV, the lowest energy that is looked at, so no onset is given. A clear window, in which it stays under 1 just above the plasmon, is looked for only where the plasmon lies under 5 eV.", "Between 0.5 and 5 eV, a small sphere of it in water absorbs with its most prominent peak at 3.96 eV, where its cross-section for each volume is 28 μm² per μm³ and ε is 0.79 + 14i. The sphere's plasmon needs ε₁ near −3.5 and a small ε₂.", "From 2.02 eV to 2.07 eV, ε₁ is negative for one polarisation and positive for another. But to count as hyperbolic it has to be larger in size than ε₂ in both, and no such range is 0.05 eV wide. Within that stretch it comes nearest at 2.04 eV, where ε is −0.43 + 16i along a, −0.46 + 16i along b and 0.35 + 17i along c."]}, "run_times": {"this_property": ["r²SCAN single point with independent-particle optics (6 atoms, 640 k-points, 320-point k-mesh for the optics, 105 bands, k·p interpolation between the k-points): 1.7 min on 4 vCPUs (AMD EPYC)."]}}